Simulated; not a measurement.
{"material": "amorphous Ga₀.₇Zr₀.₃O₁.₆₅ on SiGe", "family": "amorphous insulators on silicon, germanium and other cubic channels", "design": {"channel": "SiGe", "host": "Ga", "guest": "Zr", "share": 0.3, "nitrogen": 0}, "what": "one cell of amorphous Ga₀.₇Zr₀.₃O₁.₆₅", "formula": "Ga30Zr13O71", "method": "Quenched from the melt with the learned potential PET-MAD, which also gave the vibrations, and relaxed with its cell in r²SCAN (our DFT code). The gap with vibrations is from one snapshot, so its difference from the gap at rest is noisy. A gap is at Γ. It passes over one filled level for every 20 anions, and up to as many empty ones that are spread over fewer than ten atoms. The optical permittivity is from r²SCAN in VASP.", "check_against_measurements": {"summary": "This method failed its check, against internal photoemission from one group on 12 channels and photoemission from seven groups on silicon. Between channels, a change in the insulator's conduction edge over the channel's valence edge was 0.68 eV off (root mean square), where 0.5 was allowed and predicting no change gives 0.70. A change of insulator was 0.69 eV off for electrons, against 0.64, and 0.87 for holes, against 0.92. Without silica, both were about twice as far off as predicting no change. Against internal photoemission, the conduction edges of insulators other than silica lay 0.5 eV too low on silicon, on average, and 0.5 eV too high on germanium. Barriers for holes were 0.7 eV too high on average, and Al₂O₃'s and HfO₂'s on silicon 0.9 to 2.3 eV too high. Nine of the alloy channels weren't compared, SiGe among them. The channel's gap, which the barrier for electrons subtracts, is unchecked, as are the density, the permittivity and the bonds.", "properties": {}}, "caveats": ["By our own rule, a cell is partly crystallised if its cations' strongest Bragg peak is over half a perfect crystal's. Glassy ones have 0.15 to 0.4 of it, and some lie between.", "The hybrid's gaps of these glasses can miss those of real films by about 2 eV either way. Silica's is 9.9 eV against a measured 8.9 (Afanas'ev and Stesmans, 2000)."], "quench_ps": 14.1, "partly_crystallised": false, "density_g_cm3": 5.193, "optical_permittivity_zz": 3.868, "gap_ev": {"r2scan": 3.361, "hse06": 4.468, "dielectric_dependent_pbe0": 5.295, "dielectric_dependent_pbe0_with_vibrations": 5.131}, "cations": {"Ga": {"anions_around": 4.533, "median_bond_angstrom": 1.878}, "Zr": {"anions_around": 6.846, "median_bond_angstrom": 2.136}}, "largest_force_left_ev_angstrom": 0.048, "structure_from_learned_potential": {"lattice_angstrom": [[11.308, 0.0, 0.0], [0.0, 11.308, 0.0], [0.0, 0.0, 11.308]], "sites_fractional": [["Ga", 0.9022, 0.1762, 0.8027], ["O", 0.4994, 0.1475, 0.9434], ["O", 0.2456, 0.6386, 0.9158], ["O", 0.7718, 0.9389, 0.674], ["O", 0.2422, 0.5094, 0.4028], ["O", 0.4269, 0.1055, 0.5515], ["Ga", 0.4619, 0.4096, 0.6639], ["Ga", 0.7552, 0.415, 0.7458], ["O", 0.4764, 0.3813, 0.4986], ["Zr", 0.5274, 0.9491, 0.5566], ["O", 0.0907, 0.2252, 0.2055], ["O", 0.6273, 0.9503, 0.9543], ["Zr", 0.4386, 0.2911, 0.063], ["Zr", 0.3717, 0.3993, 0.3369], ["O", 0.5072, 0.3093, 0.2257], ["O", 0.0788, 0.3464, 0.5156], ["O", 0.5058, 0.2707, 0.7399], ["Zr", 0.2654, 0.6761, 0.4771], ["O", 0.1172, 0.9091, 0.7069], ["O", 0.3557, 0.2204, 0.3596], ["Ga", 0.5728, 0.5404, 0.163], ["Ga", 0.6248, 0.4496, 0.4824], ["O", 0.472, 0.499, 0.0431], ["O", 0.7304, 0.5041, 0.1242], ["Ga", 0.9248, 0.3021, 0.5442], ["Ga", 0.8206, 0.3197, 0.3168], ["O", 0.0674, 0.6003, 0.5144], ["O", 0.248, 0.6765, 0.6591], ["O", 0.4936, 0.5256, 0.3049], ["O", 0.8352, 0.9752, 0.3502], ["O", 0.5455, 0.9911, 0.7382], ["O", 0.8511, 0.3014, 0.1603], ["O", 0.1053, 0.2226, 0.7877], ["O", 0.31, 0.3143, 0.648], ["Ga", 0.1969, 0.1112, 0.1498], ["Ga", 0.8702, 0.8313, 0.2808], ["O", 0.8347, 0.8315, 0.8782], ["O", 0.9164, 0.1678, 0.6391], ["O", 0.6218, 0.3189, 0.9873], ["Ga", 0.0694, 0.4805, 0.4055], ["Ga", 0.9469, 0.5907, 0.6188], ["O", 0.0698, 0.8423, 0.9351], ["Zr", 0.5464, 0.1802, 0.3637], ["O", 0.8786, 0.0701, 0.0987], ["O", 0.3139, 0.0772, 0.7977], ["O", 0.6331, 0.4602, 0.6504], ["Ga", 0.2081, 0.7778, 0.002], ["Ga", 0.1583, 0.3437, 0.8922], ["O", 0.2358, 0.9911, 0.2591], ["O", 0.4338, 0.6312, 0.5245], ["Ga", 0.1558, 0.6149, 0.7761], ["Ga", 0.5243, 0.6831, 0.3762], ["Ga", 0.7707, 0.0399, 0.2125], ["Zr", 0.1513, 0.0167, 0.8515], ["O", 0.8389, 0.712, 0.621], ["Ga", 0.3847, 0.1736, 0.6904], ["O", 0.9552, 0.9212, 0.5498], ["O", 0.6599, 0.705, 0.9537], ["Ga", 0.7851, 0.6082, 0.9921], ["Ga", 0.3831, 0.8944, 0.2495], ["Ga", 0.7042, 0.7198, 0.5366], ["O", 0.0668, 0.3608, 0.0199], ["Ga", 0.9742, 0.208, 0.0785], ["O", 0.2945, 0.388, 0.1747], ["O", 0.3828, 0.8525, 0.5883], ["O", 0.3774, 0.7596, 0.3437], ["O", 0.8818, 0.436, 0.6378], ["O", 0.0927, 0.0767, 0.021], ["O", 0.8763, 0.205, 0.4223], ["O", 0.1758, 0.0762, 0.5093], ["O", 0.4704, 0.8053, 0.8495], ["O", 0.3148, 0.3672, 0.9296], ["O", 0.0655, 0.5087, 0.2393], ["O", 0.2319, 0.7682, 0.1584], ["O", 0.0008, 0.8746, 0.1886], ["O", 0.7942, 0.4775, 0.8926], ["Ga", 0.1539, 0.328, 0.6573], ["O", 0.2743, 0.9169, 0.9435], ["Zr", 0.9296, 0.915, 0.0146], ["Zr", 0.6619, 0.8581, 0.8058], ["Zr", 0.4404, 0.9827, 0.9126], ["O", 0.8842, 0.2499, 0.9448], ["O", 0.6149, 0.8227, 0.4442], ["O", 0.9075, 0.6551, 0.083], ["Zr", 0.8254, 0.0475, 0.5223], ["O", 0.6649, 0.5975, 0.439], ["O", 0.0079, 0.6729, 0.752], ["O", 0.8783, 0.6888, 0.3389], ["O", 0.603, 0.7526, 0.6661], ["O", 0.771, 0.8777, 0.1474], ["O", 0.4562, 0.9022, 0.105], ["O", 0.6529, 0.081, 0.4889], ["Ga", 0.7731, 0.3596, 0.0233], ["Ga", 0.6098, 0.2232, 0.8543], ["O", 0.7455, 0.2492, 0.7677], ["O", 0.899, 0.4516, 0.3715], ["Zr", 0.9377, 0.8512, 0.7251], ["O", 0.9542, 0.0213, 0.8417], ["Ga", 0.3095, 0.0816, 0.4272], ["O", 0.3332, 0.1523, 0.0842], ["Ga", 0.3714, 0.5222, 0.9213], ["Ga", 0.1411, 0.8514, 0.2616], ["Zr", 0.427, 0.7149, 0.6983], ["Ga", 0.1362, 0.3838, 0.1628], ["O", 0.6352, 0.1116, 0.2334], ["O", 0.4248, 0.5359, 0.7666], ["O", 0.6762, 0.324, 0.3922], ["O", 0.1548, 0.8209, 0.423], ["Ga", 0.1176, 0.9341, 0.5408], ["O", 0.1324, 0.4531, 0.7678], ["O", 0.587, 0.7013, 0.2111], ["Zr", 0.6125, 0.8185, 0.082], ["Ga", 0.9063, 0.573, 0.2285], ["O", 0.4458, 0.9991, 0.3658]]}, "structure_after_r2scan": {"lattice_angstrom": [[12.047, 0.06, -0.164], [0.06, 10.712, -0.486], [-0.164, -0.486, 10.962]], "sites_fractional": [["Ga", 0.8873, 0.1761, 0.7943], ["O", 0.473, 0.1578, 0.9403], ["O", 0.233, 0.6285, 0.8995], ["O", 0.7766, 0.9437, 0.6751], ["O", 0.2408, 0.5151, 0.4118], ["O", 0.4232, 0.0844, 0.5702], ["Ga", 0.468, 0.3886, 0.6522], ["Ga", 0.7452, 0.4027, 0.7375], ["O", 0.4925, 0.3399, 0.4796], ["Zr", 0.5461, 0.9448, 0.5707], ["O", 0.0958, 0.2641, 0.216], ["O", 0.6093, 0.9716, 0.9694], ["Zr", 0.4153, 0.293, 0.059], ["Zr", 0.3783, 0.4136, 0.3502], ["O", 0.478, 0.2698, 0.2312], ["O", 0.0813, 0.3204, 0.5033], ["O", 0.5058, 0.2678, 0.7521], ["Zr", 0.2879, 0.6986, 0.4746], ["O", 0.115, 0.9008, 0.7151], ["O", 0.2946, 0.2379, 0.3609], ["Ga", 0.5608, 0.5568, 0.1347], ["Ga", 0.6256, 0.4352, 0.4732], ["O", 0.4627, 0.4887, 0.019], ["O", 0.7038, 0.5116, 0.104], ["Ga", 0.9311, 0.3016, 0.5238], ["Ga", 0.8209, 0.3166, 0.3078], ["O", 0.0644, 0.5885, 0.5503], ["O", 0.2659, 0.6814, 0.6557], ["O", 0.4932, 0.519, 0.2761], ["O", 0.8267, 0.9302, 0.3633], ["O", 0.5777, 0.0207, 0.751], ["O", 0.8693, 0.3733, 0.1641], ["O", 0.1214, 0.2039, 0.7834], ["O", 0.3176, 0.3006, 0.6399], ["Ga", 0.2234, 0.1647, 0.2142], ["Ga", 0.8783, 0.7979, 0.2412], ["O", 0.8358, 0.8477, 0.8811], ["O", 0.9162, 0.1737, 0.6266], ["O", 0.648, 0.2699, 0.9954], ["Ga", 0.0868, 0.4707, 0.4239], ["Ga", 0.9334, 0.5776, 0.629], ["O", 0.0607, 0.8445, 0.9436], ["Zr", 0.5584, 0.1576, 0.3491], ["O", 0.8851, 0.1143, 0.1318], ["O", 0.3108, 0.0595, 0.8033], ["O", 0.6269, 0.4488, 0.643], ["Ga", 0.1943, 0.7731, 0.995], ["Ga", 0.1502, 0.3553, 0.8784], ["O", 0.2345, 0.0059, 0.2831], ["O", 0.439, 0.5962, 0.4986], ["Ga", 0.1498, 0.6073, 0.7277], ["Ga", 0.5291, 0.679, 0.3697], ["Ga", 0.8077, 0.0483, 0.2503], ["Zr", 0.1502, 0.0258, 0.8628], ["O", 0.835, 0.7073, 0.611], ["Ga", 0.3827, 0.1675, 0.7178], ["O", 0.9617, 0.9254, 0.5574], ["O", 0.6631, 0.738, 0.9675], ["Ga", 0.7693, 0.6239, 0.0033], ["Ga", 0.3651, 0.8901, 0.241], ["Ga", 0.751, 0.7131, 0.4694], ["O", 0.0755, 0.3852, 0.0187], ["Ga", 0.9906, 0.2346, 0.0785], ["O", 0.296, 0.4064, 0.1793], ["O", 0.4017, 0.8353, 0.5751], ["O", 0.3866, 0.7595, 0.3379], ["O", 0.8687, 0.4244, 0.6412], ["O", 0.0713, 0.0868, 0.0239], ["O", 0.8643, 0.177, 0.3905], ["O", 0.1873, 0.0937, 0.5425], ["O", 0.4599, 0.8145, 0.8493], ["O", 0.2999, 0.3606, 0.9184], ["O", 0.062, 0.5285, 0.2649], ["O", 0.2315, 0.7795, 0.1602], ["O", 0.0034, 0.8834, 0.1987], ["O", 0.7827, 0.4862, 0.8867], ["Ga", 0.1671, 0.2716, 0.6335], ["O", 0.2616, 0.9149, 0.955], ["Zr", 0.9388, 0.9486, 0.0182], ["Zr", 0.6695, 0.8668, 0.8216], ["Zr", 0.4178, 0.9811, 0.9401], ["O", 0.8944, 0.2662, 0.9437], ["O", 0.6248, 0.8153, 0.4422], ["O", 0.8903, 0.6528, 0.1116], ["Zr", 0.8189, 0.0336, 0.5299], ["O", 0.6627, 0.5802, 0.4196], ["O", 0.006, 0.671, 0.7611], ["O", 0.8584, 0.6762, 0.3453], ["O", 0.6001, 0.7739, 0.6709], ["O", 0.7976, 0.8918, 0.1294], ["O", 0.4505, 0.9143, 0.1119], ["O", 0.6495, 0.0775, 0.4947], ["Ga", 0.77, 0.3635, 0.0109], ["Ga", 0.6073, 0.1835, 0.8483], ["O", 0.7393, 0.2319, 0.7613], ["O", 0.9104, 0.4295, 0.4032], ["Zr", 0.9385, 0.8493, 0.7281], ["O", 0.9544, 0.0279, 0.8336], ["Ga", 0.3149, 0.0965, 0.4459], ["O", 0.3044, 0.1537, 0.0768], ["Ga", 0.3556, 0.5175, 0.9016], ["Ga", 0.1382, 0.8673, 0.2678], ["Zr", 0.4449, 0.7063, 0.6959], ["Ga", 0.1475, 0.4196, 0.1657], ["O", 0.6525, 0.0543, 0.2314], ["O", 0.4277, 0.5286, 0.756], ["O", 0.6804, 0.3117, 0.3622], ["O", 0.162, 0.8298, 0.4298], ["Ga", 0.1126, 0.9483, 0.5568], ["O", 0.1343, 0.4367, 0.7385], ["O", 0.5821, 0.7206, 0.2025], ["Zr", 0.6215, 0.8753, 0.116], ["Ga", 0.9079, 0.54, 0.236], ["O", 0.4418, 0.0188, 0.3508]]}, "run_times": ["r²SCAN and HSE06 on the channel's crystal in our DFT code (8 atoms): 40 s on 16 vCPUs (AMD EPYC).", "melt, quench and vibrations of the glass with PET-MAD, 6 runs (114 atoms): 2,698 to 2,878 s each on 4 vCPUs (AMD EPYC).", "r²SCAN relaxation of the glass in our DFT code, 6 runs (114 atoms): 90 to 799 s each on 16 vCPUs (AMD EPYC, Intel Xeon).", "levels of the glass in our DFT code, once with HSE06 and twice with dielectric-dependent PBE0, 6 runs (114 atoms): 331 to 737 s each on 16 vCPUs (AMD EPYC, Intel Xeon).", "melt and quench of the insulator on the channel with PET-MAD, 10 runs (234 atoms): 567 to 1,895 s each on 16 vCPUs (AMD EPYC, Intel Xeon).", "r²SCAN relaxation of the stack in our DFT code, 10 runs (234 atoms): 192 to 369 s each on 16 vCPUs (AMD EPYC, Intel Xeon)."]}